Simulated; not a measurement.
{"formula": "ZnNiHfO4", "space_group": "Imma", "property": "magnetic ground state among collinear orders", "method": {"name": "r²SCAN+U (U = 2.4 eV on Ni)", "program": "dft", "known_error": "On oxides and halides with a U in our tests, it told rightly whether a magnet has a net moment or is an antiferromagnet in 158 of 184, missed measured ordered moments by 0.3 μB on average, and gave an order to 10 of 11 that really have none. Its competing phases and elements may have used any of our builds. Put on one zero, their energies agreed within 0.13 meV per atom in nine of ten, but about one magnetic run in fifty ended in another state."}, "notes": ["The moments are spins alone, and a site's is that within a sphere whose radius is about 0.4 of its atom's shortest bond.", "A label such as O1 counts that element's sites, in the structure's order.", "The values with spin–orbit coupling rest on a further run, with no atom moved and the spins started along c. All the others leave it out.", "In our tests on oxides of divalent Mn or Ni, the gap in r²SCAN with a U was mostly too narrow, by up to 1.8 eV."], "caution": "Some of these results are doubtful; see the notes after them.", "structure": {"cell": {"a": 5.993, "b": 6.284, "c": 8.55}, "sites": [["Zn", "4e", 0, 0.25, 0.6359], ["Ni", "4c", 0.25, 0.25, 0.25], ["Hf", "4a", 0, 0, 0], ["O", "8h", 0, 0.0179, 0.2414], ["O", "8i", 0.2306, 0.25, 0.0014]], "relaxed_in": "r²SCAN+U (U = 2.4 eV on Ni)", "starting_structure": "a calculated one from the Alexandria database"}, "values": {"magnetic_order": "antiferromagnetic", "kind_of_order_is_decided_in_this_method": true, "net_moment_μB_per_formula_unit": 0.0, "site_moments_μB": {"Ni": [1.69, -1.69], "O1": [0.08, -0.08], "O2": [0.04, -0.04]}, "with_spin_orbit": {"sizes_of_spin_moments_μB": {"Ni": 1.69}}, "without_it_on_the_same_k_points": {"sizes_of_spin_moments_μB": {"Ni": 1.69}}, "list_of_orders": [{"order": "the ground state's order (spins opposed in none of the Ni–Ni pairs at 3.00 Å, all at 5.31 Å and none at 6.28 Å)", "energy_meV_per_magnetic_atom": -3.9}, {"order": "spins opposed in none of the Ni–Ni pairs at 3.00 Å, half at 5.31 Å and all at 6.28 Å", "energy_meV_per_magnetic_atom": -2.8}, {"order": "spins opposed in half of the Ni–Ni pairs at 3.00 Å, half at 5.31 Å and all at 6.28 Å", "energy_meV_per_magnetic_atom": -1.3}, {"order": "spins opposed in half of the Ni–Ni pairs at 3.00 Å, half at 5.31 Å and none at 6.28 Å", "energy_meV_per_magnetic_atom": -0.5}, {"order": "parallel spins", "energy_meV_per_magnetic_atom": 0}, {"order": "spins opposed in all of the Ni–Ni pairs at 3.00 Å, none at 5.31 Å and none at 6.28 Å", "energy_meV_per_magnetic_atom": 1.1}]}, "ground_state": {"method": "r²SCAN+U", "program": "dft", "energy_above_hull_meV_per_atom": 65}, "notes_on_the_results": {"notes": ["By their coarse meshes of k-points, the list's energies can be several meV off.", "Spins are parallel out to 3.00 Å, and opposed in all of the Ni–Ni pairs at 5.31 Å and in none at 5.99 Å. The spins form alternating (001) layers, 4.3 Å apart.", "This is the lowest state found from nine collinear starts. The list's distances and energies, per Ni, are from rougher runs with fewer k-points, on the structure relaxed from parallel spins. With the full k-points, and relaxed only where that promised a gain, this state lies 3.9 meV per Ni below parallel spins. Relaxing this order promised next to no gain, so its structure is the one to which the parallel start relaxed. The list leaves out further states, from +2.7 up."]}}